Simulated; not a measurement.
{"formula": "Cu2Mn2O7", "space_group": "Fdd2", "property": "relaxed structure and formation energy", "method": {"name": "r²SCAN+U (U = 3 eV on Cu and 1.7 eV on Mn)", "program": "dft", "known_error": "On oxides, oxysalts and halides of mono- and divalent Cu in our tests, each left out of the fit of its elements' energies, it missed measured formation enthalpies by 0.02 eV per atom on average. Its competing phases and elements may have used one too. Put on one zero, their energies agreed within 0.13 meV per atom in nine of ten, but about one magnetic run in fifty ended in another state."}, "notes": ["The hull is built from a list of measured and predicted phases of these elements, in the same method. Most of those were relaxed by a learned potential and then loosely by DFT, which in a few left the potential's cell as it was.", "The energies of the metals with a U, and of O₂, F₂ and Cl₂, each have a shift that is fitted to measured formation enthalpies.", "A label such as O1 counts that element's sites, in the structure's order.", "The formation energy is relative to Cu's fitted energy, Mn's fitted energy and O₂'s fitted energy.", "A non-collinear magnetic order, of which none was calculated, may be lower.", "In our tests on ten oxides and oxychlorides of divalent Cu, the gap in r²SCAN with a U missed measured ones by 0.4 eV on average, and was from 1.0 too narrow to 0.4 too wide.", "r²SCAN+U can choose the wrong magnetic order, or give one to a crystal that really has none.", "Where Cu is beyond divalent, the gap and the moments can be false: r²SCAN with a U gave both to LaCuO₃, whose films are paramagnetic metals (Wang et al., arXiv:2504.07369, 2025)."], "caution": "Some of these results are doubtful; see the notes after them.", "structure": {"cell": {"a": 7.986, "b": 20.186, "c": 6.444}, "sites": [["Cu", "16b", 0.0953, 0.0805, 0], ["Mn", "16b", 0.1004, 0.3027, 0.7388], ["O", "8a", 0, 0, 0.3797], ["O", "16b", 0.0692, 0.2424, 0.2692], ["O", "16b", 0.0893, 0.3554, 0.5285], ["O", "16b", 0.0664, 0.0861, 0.7019]], "relaxed_in": "r²SCAN+U (U = 3 eV on Cu and 1.7 eV on Mn)", "before_relaxation": {"source": "a guess, made by putting other elements into another crystal's structure, and relaxing or resizing it with learned potentials", "space_group": "Fdd2", "cell": {"a": 8.494, "b": 19.964, "c": 6.301}, "sites": [["Cu", "16b", 0.116, 0.0863, 0], ["Mn", "16b", 0.1019, 0.2992, 0.7358], ["O", "8a", 0, 0, 0.3735], ["O", "16b", 0.0533, 0.2486, 0.2755], ["O", "16b", 0.0678, 0.3558, 0.5348], ["O", "16b", 0.0747, 0.0872, 0.7014]]}}, "values": {"formation_energy_eV_per_atom": -1.069, "energy_above_hull_meV_per_atom": 228, "band_gap_eV": 0.81, "gap_is_direct": false, "least_direct_gap_eV": 0.9, "density_g_per_cm3": 4.46, "volume_Å3_per_atom": 11.8, "magnetic_order": "ferrimagnetic", "kind_of_order_is_decided_in_this_method": true, "net_moment_μB_per_formula_unit": 2.0, "dimensions_of_bonding": 3, "is_polar": true, "nearest_neighbours_Å": {"Mn–O": 1.64, "Cu–O": 1.91}, "neighbours": {"Cu": "6 O (4 at 1.91 to 1.97 and 2 at 2.46 to 2.65 Å) [1 more O at 3.03 Å]", "Mn": "4 O at 1.64 to 1.75 Å [MnO₄ tetrahedron, angles 95 to 117°]", "O1": "2 Mn at 1.75 Å (133° apart)", "O2": "1 Mn at 1.64 Å and 2 Cu at 1.91 and 2.65 Å", "O3": "1 Mn at 1.72 Å and 2 Cu at 1.94 and 1.97 Å", "O4": "1 Mn at 1.67 Å and 2 Cu at 1.94 and 2.46 Å"}, "shortest_distances_of_other_pairs_Å": {"Cu–Cu": 3.13, "Mn–Mn": 3.2, "Cu–Mn": 3.22}, "lowest_mixture_of_other_formulas": [{"formula": "MnO2", "space_group": "P4_2/mnm", "share_of_atoms": 0.545, "formation_energy_eV_per_atom": -1.836, "structure_is_from": "the Materials Project"}, {"formula": "CuO", "space_group": "C2/c", "share_of_atoms": 0.364, "formation_energy_eV_per_atom": -0.813, "structure_is_from": "the Materials Project"}, {"formula": "O2", "share_of_atoms": 0.091}], "energy_above_that_mixture_meV_per_atom": 228}, "notes_on_the_results": {"notes": ["DFT reaches this structure both by itself and after a learned potential has taken the relaxation's first steps. No distortion of lower symmetry was looked for, except any that an order of spins or orbitals brings, so the crystal may be unstable against one.", "Through its 6 O, Cu shares edges with 3 Cu, and corners with 6 Mn. Through its 4 O, Mn shares corners with 6 Cu and 1 Mn (Mn–O–Mn 133°).", "Another structure of this formula, one built by analogy with a form of Cu₂V₂O₇, in space group C2/c, lies 3 meV per atom above the crystal, which counts as a tie, and its volume is about 5% larger.", "Occupations of the d shells' natural orbitals, out of 1 for each spin, with U = 3 eV on Cu and 1.7 eV on Mn: Cu, majority 0.99 × 4, 0.98 and minority 0.99 × 2, 0.98 × 2, 0.38; Mn, majority 0.97 × 2, 0.53, 0.50, 0.47 and minority 0.38 × 2, 0.35, 0.27, 0.22.", "The electrons with a U may settle in several states, and this is the lowest that a search found in this cell.", "The band gap is indirect, from a point near k = (0.52, 0, 0.38) to a point near k = (0, 0, 0.67). Both edges of the gap belong to the majority spin. The least direct gap within one spin lies at a point near k = (0.54, 0.78, 0.44). Here k is in the reciprocal axes of the conventional cell."]}, "run_times": {"relaxation_and_ground_state": ["The learned potential PET-OMat, first guess at the structure, which DFT may not use (22 atoms): 21 s on 4 vCPUs (AMD EPYC).", "r²SCAN+U single point, 7 runs (22 atoms): from 23 s (96 k-points, light settings) to 44 s (48 k-points, spin-polarised) on 4 vCPUs (AMD EPYC), summing to 4.0 min.", "r²SCAN+U single point, 55 runs (spin-polarised): from 18 s (22 atoms, 96 k-points, light settings) to 1.7 min (44 atoms, 72 k-points) on 16 vCPUs (AMD EPYC), summing to 33 min.", "r²SCAN+U search for the lowest filling of the orbitals, 3 runs (22 atoms, 15 k-points, spin-polarised, light settings): 37 to 69 s each on 4 vCPUs (AMD EPYC), summing to 2.8 min.", "r²SCAN+U relaxation, 5 runs (spin-polarised): from 18 s (22 atoms, 48 k-points, 2 steps) to 87 s (22 atoms, 96 k-points, 9 steps) on 16 vCPUs (AMD EPYC), summing to 4.9 min.", "r²SCAN+U single point with band energies, 3 runs (22 atoms, 144 k-points, spin-polarised): from 35 s (bands at 15 k-points) to 63 s (bands at 111 k-points) on 16 vCPUs (AMD EPYC), summing to 2.4 min.", "Together these used 11 vCPU-hours."]}}